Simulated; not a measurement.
{"formula": "C15H17N3", "space_group": "P-1", "property": "refractive index and optical absorption", "method": {"name": "r²SCAN+rVV10 by independent particles, moved to HSE06's gap, without excitons, local fields, phonons or spin–orbit coupling", "program": "dft", "known_error": "In our tests on three crystals of molecules or rare-gas atoms the refractive index was 6 to 9% too high, partly because their relaxed cells are denser than the measured ones."}, "notes": ["Local fields, which are strong in a molecule or a molecular ion, would lower the index most along its bonds, and can halve the birefringence.", "The onsets rest on HSE06's gap, which is too narrow in such crystals, and leave out excitons, which lower a real edge and so take back much of that error, or reverse it. In our two tests, that gap lay 0.3 and 0.4 eV above the measured edge of absorption.", "Coordinates of k are in the reciprocal axes of the conventional cell.", "The remaining notes are on the crystal's structure and ground state.", "In a crystal of molecules, the gap in r²SCAN+rVV10 was typically 35 to 45% narrower than by G₀W₀ in our tests."], "structure": {"cell": {"a": 8.848, "b": 8.836, "c": 9.183, "alpha": 81.34, "beta": 74.65, "gamma": 61.95}, "sites": [["C", "2i", 0.0347, 0.2738, 0.4186], ["C", "2i", 0.0412, 0.2617, 0.0413], ["C", "2i", 0.1297, 0.8382, 0.661], ["C", "2i", 0.156, 0.314, 0.7695], ["C", "2i", 0.1761, 0.2075, 0.8993], ["C", "2i", 0.2009, 0.75, 0.135], ["C", "2i", 0.2217, 0.6059, 0.071], ["C", "2i", 0.2917, 0.2731, 0.6415], ["C", "2i", 0.3008, 0.7308, 0.2366], ["C", "2i", 0.334, 0.0579, 0.8978], ["C", "2i", 0.3414, 0.4426, 0.1112], ["C", "2i", 0.4208, 0.5682, 0.2766], ["C", "2i", 0.4396, 0.4247, 0.2137], ["C", "2i", 0.4486, 0.125, 0.6414], ["C", "2i", 0.4697, 0.0175, 0.7697], ["H", "2i", 0.0378, 0.9702, 0.6345], ["H", "2i", 0.0674, 0.6805, 0.4785], ["H", "2i", 0.0364, 0.4322, 0.7706], ["H", "2i", 0.0967, 0.3589, 0.3856], ["H", "2i", 0.1097, 0.8771, 0.1025], ["H", "2i", 0.1356, 0.1451, 0.4423], ["H", "2i", 0.1835, 0.841, 0.7541], ["H", "2i", 0.1974, 0.5604, 0.8646], ["H", "2i", 0.2369, 0.7873, 0.5621], ["H", "2i", 0.2758, 0.3591, 0.5429], ["H", "2i", 0.2862, 0.8446, 0.2817], ["H", "2i", 0.3502, 0.9764, 0.9989], ["H", "2i", 0.3553, 0.3315, 0.0618], ["H", "2i", 0.4058, 0.095, 0.2286], ["H", "2i", 0.445, 0.9064, 0.4583], ["H", "2i", 0.4681, 0.7029, 0.7559], ["H", "2i", 0.5001, 0.5538, 0.3548], ["N", "2i", 0.0438, 0.7264, 0.7018], ["N", "2i", 0.095, 0.2114, 0.1668], ["N", "2i", 0.1284, 0.6229, 0.9629]], "relaxed_in": "r²SCAN+rVV10", "starting_structure": "a measured one from the Crystallography Open Database"}, "values": {"refractive_index_at_long_wavelengths": 1.8, "electronic_permittivity": 3.24, "refractive_index_at_589_nm": 1.86, "refractive_index_at_589_nm_by_polarisation": {"at 26° from b": 1.69, "at 60° from c": 1.86, "at 31° from c": 2.01}, "birefringence_at_long_wavelengths": 0.269, "birefringence_at_589_nm": 0.322, "abbe_number": 17, "onset_of_direct_absorption_at_1_per_μm_eV": 3.6, "onset_above_band_gap_eV": 0.05, "onset_of_direct_absorption_at_10_per_μm_eV": 3.63, "direct_absorption_at_589_nm_per_μm": 0, "efficiency_of_an_ideal_solar_cell_0.5_μm_thick_by_direct_absorption_percent": 0.9}, "ground_state": {"method": "r²SCAN+rVV10", "program": "dft", "energy_above_hull_meV_per_atom": 191, "magnetic_order": "none"}, "notes_on_the_results": {"notes": ["Every transition is moved up by 0.90 eV, which makes the least direct gap 3.60 eV, as in HSE06. The band gap in HSE06 is 3.55 eV, and without phonons nothing is absorbed between the two.", "The transition across r²SCAN+rVV10's least direct gap, at a point near k = (0.42, −0.08, 0.14), is weak: its Kane energy 2|p|²/m is 0.15 eV, as a mean over polarisations. The first transition at that point whose mean Kane energy is 1 eV or more lies 1.38 eV higher. But absorption is strong just above that gap, so the transition across the least direct gap doesn't describe the edge.", "Some polarisation reaches 1 per μm at 3.60 eV, and at 4.45 eV all of them do, a spread of 0.85 eV. The first polarisation lies at 12° from c and the last at 52° from c, 42° apart. In between, the strongest absorption falls back to 0.67 per μm, at 4.14 eV.", "Up to 11 eV, the mean ε₂, smoothed by 0.1 eV, has peaks of 1.8 at 3.8 eV, 2.5 at 5.0 eV and 3.5 at 6.3 eV.", "The remaining notes are on the crystal's structure and ground state.", "Its volume ends 6% smaller than in the measured structure from which it began. The calculation leaves out thermal and zero-point expansion."]}, "run_times": {"this_property": ["HSE06 single point with band energies (70 atoms, 18 k-points, bands at 10 k-points): 43 s on 32 vCPUs (Intel Xeon).", "r²SCAN+rVV10 single point with independent-particle optics (70 atoms, 36 k-points, 249 bands, k·p interpolation between the k-points): 73 s on 16 vCPUs (Intel Xeon).", "r²SCAN+rVV10 single point with independent-particle optics (70 atoms, 36 k-points, 1 k-point for the optics, 95 empty bands): 54 s on 16 vCPUs (Intel Xeon).", "Together these used 57 vCPU-minutes."]}}